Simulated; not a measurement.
{"formula": "NaSrPS4", "space_group": "P2_1/m", "property": "refractive index and optical absorption", "method": {"name": "r²SCAN+rVV10 by independent particles, moved to HSE06's gap, without excitons, local fields, phonons or spin–orbit coupling", "program": "dft", "known_error": "In our tests on 54 crystals with direct gaps over 1.2 eV, it missed the refractive index measured below the gap by 3% on average, while Abbe numbers were about a quarter too high, and absorption near the edge was often only half the measured."}, "notes": ["The onsets share the error of HSE06's gap. In our tests on 150 semiconductors to which it gave 1 to 4 eV, HSE06 missed the measured gap by 0.3 eV on average, and was up to about 1 eV too narrow in ionic ones.", "Coordinates of k are in the reciprocal axes of the conventional cell.", "The remaining notes are on the crystal's structure and ground state.", "The gap in r²SCAN+rVV10 is typically 20 to 30% too narrow, by our tests."], "structure": {"cell": {"a": 6.536, "b": 6.539, "c": 8.176, "beta": 105.27}, "sites": [["Na", "2e", 0.2399, 0.25, 0.049], ["Sr", "2e", 0.2266, 0.25, 0.5478], ["P", "2e", 0.7882, 0.25, 0.7112], ["S", "2e", 0.5846, 0.25, 0.8599], ["S", "2e", 0.6429, 0.25, 0.4552], ["S", "4f", 0.0138, 0.5022, 0.2385]], "relaxed_in": "r²SCAN+rVV10", "starting_structure": "a calculated one from the Alexandria database"}, "values": {"refractive_index_at_long_wavelengths": 2.08, "electronic_permittivity": 4.31, "refractive_index_at_589_nm": 2.14, "refractive_index_at_589_nm_by_polarisation": {"at 44° from c": 2.12, "along b": 2.14, "at 29° from a": 2.17}, "birefringence_at_long_wavelengths": 0.04, "birefringence_at_589_nm": 0.046, "abbe_number": 22, "onset_of_direct_absorption_at_1_per_μm_eV": 4.04, "onset_above_band_gap_eV": 0.59, "onset_of_direct_absorption_at_10_per_μm_eV": 4.63, "direct_absorption_at_589_nm_per_μm": 0, "efficiency_of_an_ideal_solar_cell_0.5_μm_thick_by_direct_absorption_percent": 0.1}, "ground_state": {"method": "r²SCAN+rVV10", "program": "dft", "energy_above_hull_meV_per_atom": 11, "magnetic_order": "none"}, "notes_on_the_results": {"notes": ["Every transition is moved up by 0.73 eV, which makes the least direct gap 3.49 eV, as in HSE06. The band gap in HSE06 is 3.45 eV, and without phonons nothing is absorbed between the two.", "The transition across r²SCAN+rVV10's least direct gap, at the zone-boundary point k = (0.5, 0, 0), is forbidden or nearly so: its Kane energy 2|p|²/m is under 0.01 eV. The first transition at that point whose mean Kane energy is 1 eV or more lies 1.48 eV higher.", "Direct absorption that is under 1 per μm, but can still matter in a thick piece, begins at the least direct gap of 3.49 eV.", "Some polarisation reaches 1 per μm at 3.97 eV, and at 4.21 eV all of them do, a spread of 0.24 eV. The first polarisation lies along b and the last at 26° from a, 90° apart.", "Up to 10 eV, the mean ε₂, smoothed by 0.1 eV, has peaks of 7.3 at 7.6 eV and 6.9 at 9.0 eV.", "The remaining notes are on the crystal's structure and ground state.", "Another structure of this formula, one built by analogy with a form of TlSrPS₄, in space group P2_12_12_1, lies 8 meV per atom below the crystal."]}, "run_times": {"this_property": ["HSE06 single point with band energies (14 atoms, 30 k-points, bands at 7 k-points): 18 s on 16 vCPUs (Intel Xeon).", "r²SCAN+rVV10 single point with independent-particle optics (14 atoms, 54 k-points, 121 bands, k·p interpolation between the k-points): 2.5 min on 4 vCPUs (Intel Xeon).", "r²SCAN+rVV10 single point with independent-particle optics (14 atoms, 54 k-points, 1 k-point for the optics, 38 empty bands): 45 s on 4 vCPUs (Intel Xeon).", "Together these used 18 vCPU-minutes."]}}